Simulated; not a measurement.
{"formula": "Na2Li2MoO4", "space_group": "P-1", "property": "refractive index and optical absorption", "method": {"name": "r²SCAN+U by independent particles, moved to HSE06's gap, without excitons, local fields, phonons or spin–orbit coupling", "program": "dft", "known_error": "We have no test on magnets, and in our tests on 54 other crystals with direct gaps over 1.2 eV, it missed the refractive index measured below the gap by 3% on average."}, "notes": ["In a magnet one shift for all transitions is crude, and those within an ion's own shell, which colour many such crystals, are missing.", "The onsets share the error of HSE06's gap. In our one test on a magnet of a 4d or 5d metal HSE06's gap was about 2 eV wider than the measured one, and in 44 magnetic insulators of 3d metals it missed by 0.7 eV on average.", "The remaining notes are on the crystal's structure and ground state.", "The crystal's structure is within 0.1 Å of space group C2/m.", "The gap in r²SCAN+U may be too narrow, but a U on Mo or W can also open a gap in a crystal that is really a metal.", "r²SCAN+U can choose the wrong magnetic order, or give one to a crystal that really has none.", "With a U, an order of the d orbitals can distort a crystal far more than it really does."], "caution": "Some of these results are doubtful; see the notes after them.", "values": {"refractive_index_at_long_wavelengths": 1.9, "electronic_permittivity": 3.62, "refractive_index_at_589_nm": 1.97, "refractive_index_at_589_nm_by_polarisation": {"at 47° from b": 1.84, "at 26° from a": 1.97, "at 27° from c": 2.09}, "birefringence_at_long_wavelengths": 0.203, "birefringence_at_589_nm": 0.25, "abbe_number": null, "onset_of_direct_absorption_at_1_per_μm_eV": 2.92, "onset_above_band_gap_eV": 0.97, "onset_of_direct_absorption_at_10_per_μm_eV": 4.01, "direct_absorption_at_589_nm_per_μm": 0.76, "efficiency_of_an_ideal_solar_cell_0.5_μm_thick_by_direct_absorption_percent": 9.4}, "structure": {"cell": {"a": 3.155, "b": 5.622, "c": 6.254, "alpha": 92.16, "beta": 104.07, "gamma": 105.69}, "sites": [["Na", "2i", 0.3949, 0.5624, 0.2131], ["Li", "2i", 0.2747, 0.9283, 0.6194], ["Mo", "1a", 0, 0, 0], ["O", "2i", 0.0903, 0.8747, 0.3007], ["O", "2i", 0.3073, 0.76, 0.8852]], "relaxed_in": "r²SCAN+U (U = 2.7 eV on Mo)", "starting_structure": "a calculated one from the Alexandria database"}, "ground_state": {"method": "r²SCAN+U", "program": "dft", "energy_above_hull_meV_per_atom": 16, "magnetic_order": "antiferromagnetic"}, "notes_on_the_results": {"notes": ["Every transition is moved up by 0.33 eV, which makes the least direct gap 1.96 eV, as in HSE06. That is also its band gap, to within 0.02 eV.", "The transition across r²SCAN+U's least direct gap is forbidden or nearly so: its Kane energy 2|p|²/m is under 0.01 eV. No transition at that point up to 3.0 eV higher has a mean Kane energy of 1 eV.", "Direct absorption that is under 1 per μm, but can still matter in a thick piece, begins at the least direct gap of 1.96 eV.", "Some polarisation reaches 1 per μm at 1.98 eV, but from 2.17 to 2.52 eV none does, and only at 3.28 eV do they all. The first polarisation lies at 24° from a and the last at 58° from a, 68° apart. In between, the strongest absorption falls back to 0.07 per μm, at 2.38 eV.", "Up to 9 eV, the mean ε₂, smoothed by 0.1 eV, has peaks of 2.6 at 4.3 eV, 3.0 at 5.2 eV and 3.4 at 6.1 eV.", "Light of 589 nm lies above the direct gap, so the index there is the real part of a complex one, which we haven't tested and which can change fast with the wavelength. The mean index rises by 0.0405 from 656 to 486 nm, for an Abbe number of 23.8, which doesn't count, since the crystal absorbs at or near those wavelengths.", "Sunlight (AM1.5G) offers 15.6 mA/cm² above the band gap of 1.95 eV, of which a film 500 nm thick on a mirror, with no reflection at its front, absorbs 6.2. With only the radiative loss of a perfect absorber with that gap, a film's efficiency would be 9.4%.", "A weaker band lies below the main absorption, and the onset at 1 per μm may be either's.", "HSE06 can hold up moments and open a false gap in a compound of a 4d or 5d metal that is really a metal, as many ruthenates and molybdates are.", "The remaining notes are on the crystal's structure and ground state.", "The crystal's relaxation began in space group C2/m with 9 atoms in the primitive cell, and didn't keep that symmetry.", "Against the structure on which the magnetic orders were first compared, the lowest one's relaxation strains the crystal by up to 1.2%.", "A U works against bonds between atoms of Mo or W, and favours moments in their place. In this crystal, atoms of Mo or W have moments, and their polyhedra share edges or faces. Not all such neighbours really bond. But if these do, their moments, their couplings and the gap may be false, and a form with shorter bonds may be more stable. An oxide may also seem much more stable than it is: of 36 with such moments, the U lowered the energy above the hull in 28, and by over 100 meV per atom in 11."]}, "run_times": {"this_property": ["HSE06 single point with band energies, 2 runs (18 atoms, 36 k-points, bands at 8 k-points, spin-polarised): 24 to 28 s each on 16 vCPUs (Intel Xeon).", "PBEsol+U single point, 2 runs (18 atoms, 12 k-points, spin-polarised): 8 s each on 4 vCPUs (Intel Xeon).", "PBEsol+U search for the lowest filling of the orbitals (18 atoms, 12 k-points, spin-polarised, light settings): 59 s on 4 vCPUs (Intel Xeon).", "r²SCAN+U single point with independent-particle optics (18 atoms, 216 k-points, 120 bands, k·p interpolation between the k-points, spin-polarised): 49 s on 16 vCPUs (Intel Xeon).", "r²SCAN+U single point with independent-particle optics (18 atoms, 216 k-points, 1 k-point for the optics, 35 empty bands, spin-polarised): 44 s on 16 vCPUs (Intel Xeon).", "Together these used 44 vCPU-minutes."]}}